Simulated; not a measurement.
{"formula": "Sr4Zn2AlSi5", "space_group": "P-6m2", "property": "Bader charges", "method": {"name": "r²SCAN, with Bader's analysis of the density", "program": "our DFT code", "known_error": "In our tests on over 100 crystals, our DFT code's and VASP's mean charges of an element differed by 0.01 e in the median, and by about 0.3 e at most, in perchlorates, where our DFT code's match a calculation with all the electrons."}, "notes": ["Sites are numbered by element in the order of the structure's list, and are given only where an element's atoms differ by 0.05 e or more.", "A Bader charge is not an oxidation state: in a salt it's usually smaller, and in an alloy it also counts how the atoms share the space.", "Our own script averages the atoms' charges, and gives any maximum of the density on a bond between two like atoms of a non-metal or metalloid to those atoms.", "Electrons between the atoms, as in an electride, count as an atom's unless the density has a maximum there."], "values": {"mean_charges_e": {"Sr": 1.37, "Zn": -0.31, "Al": 1.25, "Si": -1.22}, "charges_of_unlike_sites_e": {"Si1": -2.5, "Si2": -0.69, "Si3": -0.67, "Si4": -1.11}, "mean_basin_volumes_Å3": {"Sr": 19.9, "Zn": 21.1, "Al": 14.5, "Si": 30.2}}, "structure": {"cell": {"a": 4.219, "c": 18.664}, "sites": [["Sr", "2g", 0, 0, 0.1329], ["Sr", "2g", 0, 0, 0.3754], ["Zn", "2h", "1/3", "2/3", 0.2539], ["Al", "1e", "2/3", "1/3", 0], ["Si", "1c", "1/3", "2/3", 0], ["Si", "1d", "1/3", "2/3", 0.5], ["Si", "1f", "2/3", "1/3", 0.5], ["Si", "2i", "2/3", "1/3", 0.2526]], "relaxed_in": "r²SCAN", "starting_structure": "a calculated one, made by putting other elements into a structure from the Materials Project or the Crystallography Open Database and relaxing it with the learned potential PET-OMat"}, "ground_state": {"method": "r²SCAN", "program": "our DFT code", "energy_above_hull_meV_per_atom": 41, "magnetic_order": "none"}, "run_times": {"this_property": ["Our DFT code, r²SCAN single point with Bader charges (12 atoms, 432 k-points): 31 s on 4 vCPUs (AMD EPYC)."]}}